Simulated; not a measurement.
{"formula": "Os2OCl8", "space_group": "C2/m", "property": "Mössbauer parameters", "of": {"nucleus": "189Os"}, "method": {"name": "r²SCAN+rVV10", "program": "dft", "known_error": "These runs use the DFT code's usual PAW data, as the ground state did."}, "notes": ["The parameters are for atoms at rest. Velocities are for the γ ray of 36.2 keV. The coupling is eQVzz, for the ground level's tabulated quadrupole moment Q of +860 mb (Stone, IAEA, INDC(NDS)-0833, 2021).", "The hyperfine field rests on the calculated magnetic order, leaves out its orbital and dipolar parts, which can be as large, and isn't given as a value. It has hardly been tested at this nucleus, and may be several times off.", "The isomer shift is against a source of ¹⁸⁹Ir, from the density at the nucleus by a straight line that is fitted to the measured shifts of 5 sites. So few sites, none of them in an alloy, make the known error itself unsure, and three of them are complex ions, which we calculated in salts of our own choice. We haven't compared this nucleus's calculated couplings with measured ones.", "Spin–orbit coupling is left out, which can move the gradients at and beside Os. In our tests it moved some heavy elements' by next to nothing, and Bi's in Bi₂Se₃ by over half.", "The gradients are those of the magnetic state, whose order, uneven filling of the orbitals or slight distortion can give a site a gradient or an asymmetry that the structure's symmetry forbids.", "The gradient at Os depends on how its open d shell is filled, which spin–orbit coupling, left out here, can change. In our tests on four salts of Fe with nearly degenerate d orbitals, the splittings were mostly 1.6 to 3 times too large.", "Where the asymmetry is near 1, the signs and Vzz's axis say little.", "The remaining notes are on the crystal's structure and ground state.", "Without a U, the gap in r²SCAN+rVV10 of a compound with moments on an open d shell can be several times too narrow.", "The magnetic orders were compared without spin–orbit coupling, which is strong on Os, and can change which is lowest.", "r²SCAN+rVV10 can choose the wrong magnetic order, or give one to a crystal that really has none."], "caution": "The crystal's structure or ground state is in some doubt; see the notes after the results.", "structure": {"cell": {"a": 10.631, "b": 7.848, "c": 6.565, "beta": 96.78}, "sites": [["Os", "4i", 0.0748, 0, 0.2636], ["O", "2a", 0, 0, 0], ["Cl", "4i", 0.1382, 0, 0.6261], ["Cl", "4i", 0.2775, 0, 0.2006], ["Cl", "8j", 0.0721, 0.2906, 0.2797]], "relaxed_in": "r²SCAN+rVV10", "starting_structure": "a calculated one from the Alexandria database"}, "values": {"sites": {"Os": {"isomer_shift_mm_per_s": 0.1, "quadrupole_coupling_mm_per_s": 12.35, "Vzz_1e21_V_per_m2": 17.3, "asymmetry": 0.88, "Vzz_axis": "at 88° to its shortest bond (to O)", "contact_hyperfine_field_T": null}}}, "ground_state": {"method": "r²SCAN+rVV10", "program": "dft", "energy_above_hull_meV_per_atom": 25, "magnetic_order": "antiferromagnetic"}, "notes_on_the_results": {"notes": ["At Os the calculation gives a contact hyperfine field of size 56.9 T.", "By Löwdin's projections in the DFT code, Os's d orbitals hold 6.13 electrons, and dxy + dx²−y² − (dxz + dyz)/2 − dz² is −0.06, with z along the axis of Vzz. These counts move charge from anions to cations, so they compare only between sites with like neighbours, and to about 0.03 electron. A positive imbalance makes Vzz more positive, but uneven p orbitals, which aren't counted, often outweigh it.", "The remaining notes are on the crystal's structure and ground state.", "Another structure of this formula, one from Alexandria in space group P-1, lies 12 meV per atom below the crystal."]}, "run_times": {"this_property": ["r²SCAN+rVV10 single point with electric field gradients (22 atoms, 75 k-points, spin-polarised): 87 s on 4 vCPUs (Intel Xeon).", "r²SCAN+rVV10 single point (22 atoms, 75 k-points, spin-polarised): 97 s on 16 vCPUs (Intel Xeon).", "Together these used 32 vCPU-minutes."]}}